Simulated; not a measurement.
{"step": "C2H2* → CHC* + H*", "face": "ZrSi₂(021)", "about": "Part of a network of reactions for the thermal atomic layer deposition of ZrSi2 on itself. The slab was cut from the crystal at rev-vdW-DF2's lattice (a = 3.698, b = 14.789, c = 3.674 Å), and is 8.9 Å thick, with its lowest 56% of atoms held and Si outermost. In rev-vdW-DF2 it had the lowest surface energy, by only 2.8%, of 36 endings of 9 low-index faces that aren't polar, each in its smallest cell, at chemical potentials midway between those of the film's equilibria with its two neighbouring solids. In rev-vdW-DF2's tests of this slab with Cl, CO and an adatom, a finer k-mesh than the energies' moved an energy of adsorption by up to 0.02 eV (1.3%), a wider cell (where the site was the same) by 0.03 eV (2.3%), and more held layers by 0.10 eV (7.1%), where the percentages are of those energies' mean size. By rev-vdW-DF2's static energies this ending would take up more Si even at the film's Si-poor limit, so a lone fragment here binds to a face that would probably be partly covered.", "method": "Plane-wave PAW DFT in our DFT code. rev-vdW-DF2 made the structures and vibrations, from starts that learned potentials proposed, and r²SCAN+rVV10, optB88-vdW and RPBE are single points on those structures. optB88-vdW is close kin to rev-vdW-DF2, so their agreement shows little, and RPBE has no dispersion, so it binds large fragments too weakly. A star marks what is adsorbed. Each fragment is alone in its cell on a clean face, where a film that grows is crowded and rough. Energies are electronic, with no zero-point energy unless they say so. The slab is Zr18Si36, with its lowest 30 atoms held, in a cell of 0.92 nm² by 25 Å, with a dipole correction. Its k-mesh is 2×2 shifted for structures and 3×3 for energies, which are extrapolated from a Gaussian smearing of 0.2 eV. Each energy had a search for lower electronic states. rev-vdW-DF2's also tested for a magnet, and the other methods have spin only where it found one. Wavenumbers are with the slab held still, so by the reduced mass the stretch of a bond to one of its atoms is too low, by up to about half where that atom is much the lighter. Reactants and products are each at their lowest found, and apart, from runs that aren't among those timed here. Free molecules and solids were relaxed in rev-vdW-DF2 too, in cells and meshes of their own, and each method has one cutoff for them and the slab. Atoms count as bonded within 1.22 times the sum of their covalent radii plus 0.1 Å, and hollows of different stacking aren't told apart.", "search": "The learned potential PET-MAD began 18 scans and 40 guesses with the bonds half made, and refined the lowest, which it also tried at 24 other places. Another learned potential climbed from 32 copies of the lowest tops. DFT tried 1 of the lowest paths, and a lower one may exist. Moves between sites and conformers are taken to be faster than the step. One calculator jumped between all these structures, which is the likely cause of any warning on its trajectory's energy.", "known_errors": ["Against 15 barriers of small molecules on Ru, Rh, Ir and NiAl, derived from measurements (three are those of functionals that match molecular beams, one of them RPBE), the mean absolute error was 0.41 eV (46% of the mean size) in rev-vdW-DF2, 0.50 (55%) in r²SCAN+rVV10, 0.35 (39%) in optB88-vdW and 0.16 (18%) in RPBE. On average rev-vdW-DF2 put the 7 from the gas 0.56 eV (77%) too low, the 5 splittings on the surface 0.29 eV (31%) too low and the 3 recombinations 0.28 eV (22%) too high. In rev-vdW-DF2, 29 differences between them of over 0.2 eV (0.87 on average) were 58% off, and 86% had the right sign. So rev-vdW-DF2 missed our pass mark (0.2 eV and 25%, with differences under 50% off and 85% right in sign). RPBE met it. Trends between faces are barely tested. No measured case had a halogen, a precursor or a large ligand, or was on Mo or a silicide.", "A random 162 steps were searched again on PET-MAD alone, about three times as hard and from another seed. In rev-vdW-DF2 its top was over 0.1 eV lower (about 14% of a typical barrier) in 24, and that much higher in 11. Only 10 of the lower ones were converged saddles that lead to the products, and those were at most 0.5 eV lower.", "As a test of the program alone, VASP made r²SCAN+rVV10 single points on the same structures for 1099 steps of smaller fragments without spin. Its barriers differed from our DFT code's by a mean 0.004 eV (0.6% of their mean size), and by at most 0.03."], "outcome": "The top is a saddle that was converged on DFT's forces, with a negative curvature along its mode. DFT relaxations from its two sides gave the structures before and after it. Those could stop at 0.05 eV/Å, so either may be a shelf and no true minimum.", "top_above_the_reactants_eV": {"rev-vdW-DF2": 0.86, "r²SCAN+rVV10": 1.01, "optB88-vdW": 0.92, "RPBE": 0.99, "range": "0.15 eV, 16% of their mean size (0.15 eV without RPBE)"}, "top_above_the_free_molecule_eV": {"rev-vdW-DF2": -1.68, "r²SCAN+rVV10": -1.75, "optB88-vdW": -1.54, "RPBE": -0.9, "range": "0.85 eV, 58% of their mean size (0.21 eV without RPBE)", "signs": "agree"}, "reaction_energy_eV": {"rev-vdW-DF2": 0.2, "r²SCAN+rVV10": 0.22, "optB88-vdW": 0.19, "RPBE": 0.35, "range": "0.16 eV, 67% of their mean size (0.03 eV without RPBE)", "signs": "agree"}, "rates": {"about": "By transition-state theory, at kT/h over the highest in free energy of the top and the two sides, with no tunnelling, diffusion or count of equivalent paths. Where two fragments meet, a constant is per site, and is to be multiplied by both coverages. The adsorbate's atoms vibrate harmonically on a rigid slab, with imaginary modes and those under 50 cm⁻¹ raised to that, which understates the entropy of what is loosely bound.", "°C": [200, 300, 400], "forward": {"rev-vdW-DF2_zero_point_change_to_the_top_eV": -0.18, "rev-vdW-DF2_prefactor_over_the_top_at_300_°C_per_s": "8.4e+12", "log10_rate_constant_per_s": {"rev-vdW-DF2": [5.6, 6.9, 7.9], "r²SCAN+rVV10": [4.0, 5.6, 6.7], "optB88-vdW": [4.9, 6.4, 7.4], "RPBE": [4.2, 5.8, 6.9], "range": [1.6, 1.3, 1.2], "range_without_RPBE": [1.6, 1.3, 1.2]}}, "backward": {"rev-vdW-DF2_zero_point_change_to_the_top_eV": -0.05, "rev-vdW-DF2_prefactor_over_the_top_at_300_°C_per_s": "6.1e+12", "log10_rate_constant_per_s": {"rev-vdW-DF2": [6.2, 7.4, 8.2], "r²SCAN+rVV10": [4.8, 6.2, 7.2], "optB88-vdW": [5.4, 6.7, 7.7], "RPBE": [6.4, 7.5, 8.3], "range": [1.6, 1.3, 1.1], "range_without_RPBE": [1.4, 1.2, 1.0]}}, "from_the_gas": {"about": "Of an ideal gas that is trapped at every collision, and then either leaves or takes this step, on 15 sites a nm².", "collisions_per_site_and_s_at_10_Pa": [16000.0, 14000.0, 13000.0], "log10_chance_per_collision": {"rev-vdW-DF2": [0.0, 0.0, 0.0], "r²SCAN+rVV10": [0.0, 0.0, 0.0], "optB88-vdW": [0.0, 0.0, 0.0], "RPBE": [0.0, 0.0, 0.0], "range": [0.0, 0.0, 0.0], "range_without_RPBE": [0.0, 0.0, 0.0]}}}, "in_rev-vdW-DF2": {"apart": {"C2H2*": "C to 1 Si and 1 Zr (×2)", "CHC*": "C to 1 Si and 2 Zr; C to 1 Si and 1 Zr", "H*": "H to 1 Si and 1 Zr"}, "along_the_path": {"before": {"eV_against_the_top_on_the_structures_mesh": -0.3, "parting_C1–H2_Å": 1.15, "bonded": "C to 1 Si and 2 Zr; H to 1 Zr; C to 1 Si and 1 Zr"}, "top": {"eV_against_the_top_on_the_structures_mesh": 0.0, "parting_C1–H2_Å": 1.53, "bonded": "C to 1 Si and 2 Zr; H to 1 Si and 1 Zr; C to 1 Si and 1 Zr"}, "after": {"eV_against_the_top_on_the_structures_mesh": -0.53, "parting_C1–H2_Å": 2.64, "bonded": "C to 1 Si and 2 Zr; H to 1 Si and 1 Zr; C to 1 Si and 1 Zr"}}, "at_the_top": {"bonds_to_the_slab_Å": {"C1–Si(s)": [1.92], "C1–Zr(s)": [2.39, 2.41], "H2–Si(s)": [1.9], "H2–Zr(s)": [1.99], "C3–Si(s)": [1.92], "C3–Zr(s)": [2.37]}, "own_bonds_Å": {"C1–C3": 1.44, "C3–H4": 1.1}, "bader_charge_e": -2.08, "bader_charges_e": {"C1": -1.12, "H2": -0.16, "C3": -0.85, "H4": 0.06}, "work_function_eV": {"clean": 4.95, "with_it": 4.76}, "d_band_centre_of_the_bonded_atoms_when_clean_eV": 1.31, "largest_move_of_a_slab_atom_Å": 0.24, "wavenumbers_cm-1": "1098i 289 379 414 527 549 645 818 1102 1113 1425 3001", "structure_Å": "C1 0.00 0.00 0.41; H2 1.48 0.38 0.35; C3 0.15 -1.39 0.76; H4 -0.41 -1.80 1.61; Zr(s) 0.93 1.63 -1.10; Zr(s) -1.14 -1.31 -1.22; Si(s) -1.54 1.13 0.22; Si(s) 3.17 0.19 -0.50; Si(s) 1.14 -2.62 -0.33"}}, "notes": ["No barrier was sought between the gas and its adsorbed state."], "run_times": ["a search for a fragment's poses with the learned potential PET-MAD (58 atoms): 183 s on 16 vCPUs (Intel Xeon).", "a search for a step's saddles with the learned potential PET-MAD (58 atoms): 365 s on 16 vCPUs (Intel Xeon).", "rev-vdW-DF2 search for a saddle and its ends in our DFT code, with the learned potential PET-MAD choosing the steps (58 atoms): 296 s on 16 vCPUs (Intel Xeon).", "rev-vdW-DF2 relaxation of a slab in our DFT code (54 atoms): 18 s on 16 vCPUs (AMD EPYC).", "rev-vdW-DF2 single point on a slab in our DFT code, with a search for lower electronic states, 3 runs (54 to 58 atoms): 11 to 113 s each on 16 vCPUs (AMD EPYC).", "r²SCAN+rVV10 single point on a slab in our DFT code, with a search for lower electronic states, 2 runs (54 to 58 atoms): 58 to 105 s each on 16 vCPUs (AMD EPYC, Intel Xeon).", "optB88-vdW single point on a slab in our DFT code, with a search for lower electronic states, 2 runs (54 to 58 atoms): 23 to 50 s each on 16 vCPUs (AMD EPYC, Intel Xeon).", "RPBE single point on a slab in our DFT code, with a search for lower electronic states, 2 runs (54 to 58 atoms): 16 to 41 s each on 16 vCPUs (AMD EPYC, Intel Xeon).", "searches for saddles and their ends with a learned potential, and not DFT (58 atoms): 23 s on one shared H100.", "rev-vdW-DF2 force constants of an adsorbate by finite differences in our DFT code (58 atoms): 216 s on 16 vCPUs (AMD EPYC)."]}